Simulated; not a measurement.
{"formula": "NaLiPuCl5", "space_group": "C2/c", "property": "band gap", "method": {"name": "HSE06, without phonons or spin–orbit coupling", "program": "dft", "known_error": "We have no test on such magnets, and in our tests on four magnetic dioxides of actinides HSE06 missed the measured gap by 0.3 eV on average."}, "notes": ["The least direct gap is taken within one spin.", "Spin–orbit coupling, which is left out, splits a partly filled f shell, and may change this gap markedly.", "Coordinates of k are in the reciprocal axes of the conventional cell.", "The remaining notes are on the crystal's structure and ground state.", "A partly filled 5f shell has several states in r²SCAN, and a calculation can end in one that is up to 0.1 eV per atom above the lowest, with another gap and another ranking of the magnetic orders.", "r²SCAN puts the filled 5f levels of plutonium too high and the empty ones too low, so the real gap may be much wider than r²SCAN's, as it was by 1.5 to 2 eV in our tests of three dioxides.", "r²SCAN+rVV10 can choose the wrong magnetic order, or give one to a crystal that really has none."], "caution": "The crystal's structure or ground state is in some doubt; see the notes after the results.", "values": {"band_gap_eV": 3.51, "gap_type": "indirect, but nearly direct", "valence_top_at": "Γ", "conduction_bottom_at": "zone-boundary point k = (0, 1, 0)", "least_direct_gap_eV": 3.52, "least_direct_gap_at": "zone-boundary point k = (0, 1, 0)", "band_gap_with_spin_orbit_eV": null}, "structure": {"cell": {"a": 8.336, "b": 11.643, "c": 9.644, "beta": 112.76}, "sites": [["Na", "4e", 0, 0.3736, 0.25], ["Li", "4e", 0, 0.6896, 0.25], ["Pu", "4a", 0, 0, 0], ["Cl", "4e", 0, 0.1148, 0.25], ["Cl", "8f", 0.1542, 0.191, 0.6513], ["Cl", "8f", 0.1676, 0.4359, 0.9431]], "relaxed_in": "r²SCAN+rVV10", "starting_structure": "a calculated one from the Alexandria database"}, "ground_state": {"method": "r²SCAN+rVV10", "program": "dft", "energy_above_hull_meV_per_atom": 78, "band_gap_eV": 0.95, "band_gap_with_spin_orbit_eV": 0.82, "magnetic_order": "ferromagnetic", "kind_of_order_is_decided_in_this_method": false}, "notes_on_the_results": {"notes": ["Both edges belong to the majority spin.", "HSE06 with spin–orbit coupling isn't set up here for magnets. The change that the coupling makes in r²SCAN+rVV10 would leave a gap of 3.38 eV, but what it does to this partly filled shell there needn't hold in HSE06.", "The remaining notes are on the crystal's structure and ground state.", "The ground state's moments on plutonium are the spins alone, without the orbital moments that spin–orbit coupling brings. The real moments on plutonium, and their order, may be quite different, or they may vanish.", "The magnetic order is undecided, since the lowest states are too close to rank with confidence."]}, "run_times": {"this_property": ["HSE06 single point with band energies, 2 runs (16 atoms, 18 k-points, bands at 4 k-points, spin-polarised): 6.1 to 7.9 min each on 16 vCPUs (Intel Xeon).", "PBEsol+U single point, 2 runs (16 atoms, 9 k-points, spin-polarised): 19 s to 2.2 min each on 4 vCPUs (Intel Xeon).", "PBEsol+U search for the lowest filling of the orbitals (16 atoms, 9 k-points, spin-polarised, light settings): 2.6 min on 4 vCPUs (Intel Xeon).", "Together these used 4.1 vCPU-hours."]}}